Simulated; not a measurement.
{"formula": "BaAu2SnS4", "space_group": "C222_1", "property": "Seebeck coefficient against doping and temperature", "of": {"carriers": "holes"}, "method": {"name": "Boltzmann equation at a constant relaxation time, on HSE06's bands with spin–orbit coupling, as our own script fitted them to its levels and r²SCAN's", "program": "The DFT code and BoltzTraP2 26.3.1", "known_error": "In our tests on 16 doped crystals with gaps under 1 eV in r²SCAN, it missed 66 measured coefficients by 20 μV/K in the median, and nine in ten by under 70. Our checks add no k-points between the lines that a note describes, so a value can occasionally be off by several times what they show, above all where many bands cross near an edge, as in a supercell."}, "notes": ["Each mass is that of one parabolic band with as many holes and the same conductivity or Seebeck coefficient.", "The values without an axis are for grains of all orientations side by side.", "While one sign of carrier conducts, the coefficient depends on how the relaxation time changes with energy, and not on its length. The second set of values has scattering in proportion to the density of states, which in doped crystals missed measurements by more, nearly always falling short, and sometimes had the wrong sign.", "The highest power factor is sought among the dopings of 10¹⁷ to 10²¹ per cm³ that give the coefficient the carriers' own sign, and leave the Fermi level within 0.5 eV of the gap.", "Doping only moves the Fermi level in the static crystal's bands, which is crude at 10²¹ per cm³. Phonon drag and polarons are left out, and whether the crystal can be so doped or so heated isn't calculated."], "caution": "Some of these results are doubtful; see the notes after them.", "structure": {"cell": {"a": 6.709, "b": 10.991, "c": 10.955}, "sites": [["Ba", "4b", 0, 0.2201, 0.25], ["Au", "8c", 0.003, 0.0932, 0.5971], ["Sn", "4a", 0.499, 0, 0], ["S", "8c", 0.2152, 0.3222, 0.0055], ["S", "8c", 0.2137, 0.4885, 0.3202]], "relaxed_in": "r²SCAN+rVV10", "starting_structure": "a calculated one from the Open Quantum Materials Database"}, "values": {"net_doping_per_cm3": [1e+18, 1e+19, 1e+20, 1e+21], "seebeck_coefficient_microvolt_per_K": {"300 K": [410, 217, 69, null], "600 K": [498, 302, 127, null], "900 K": [552, 355, 171, 42]}, "seebeck_coefficient_with_scattering_by_density_of_states_microvolt_per_K": {"300 K": [366, 176, 38, null], "600 K": [446, 251, 80, null], "900 K": [495, 298, 115, -14]}, "seebeck_coefficient_by_axis_microvolt_per_K": {"a": {"300 K": [412, 220, 74, null], "600 K": [504, 308, 134, null], "900 K": [561, 364, 180, 50]}, "b": {"300 K": [408, 216, 69, null], "600 K": [496, 300, 126, null], "900 K": [550, 354, 170, 40]}, "c": {"300 K": [410, 217, 68, null], "600 K": [496, 300, 125, null], "900 K": [550, 353, 168, 39]}}, "conductivity_over_relaxation_time_1e18_per_ohm_m_s": {"300 K": [0.056, 0.56, 5.1, null], "600 K": [0.052, 0.52, 4.8, null], "900 K": [0.048, 0.47, 4.4, 26]}, "conductivity_over_relaxation_time_by_axis_1e18_per_ohm_m_s": {"a": {"300 K": [0.031, 0.31, 3.0, null], "600 K": [0.03, 0.3, 2.9, null], "900 K": [0.029, 0.29, 2.8, 19]}, "b": {"300 K": [0.056, 0.55, 4.9, null], "600 K": [0.051, 0.51, 4.7, null], "900 K": [0.047, 0.46, 4.3, 25]}, "c": {"300 K": [0.08, 0.8, 7.2, null], "600 K": [0.075, 0.74, 6.7, null], "900 K": [0.068, 0.67, 6.2, 35]}}, "undoped_seebeck_coefficient_microvolt_per_K": {"600 K": -100, "900 K": -20}, "undoped_seebeck_coefficient_with_scattering_by_density_of_states_microvolt_per_K": {"600 K": -328, "900 K": -162}, "undoped_seebeck_coefficient_by_axis_microvolt_per_K": {"a": {"600 K": -562, "900 K": -334}, "b": {"600 K": 105, "900 K": 132}, "c": {"600 K": 104, "900 K": 108}}, "undoped_conductivity_over_relaxation_time_1e18_per_ohm_m_s": {"600 K": 3.7e-06, "900 K": 0.00059}, "undoped_conductivity_over_relaxation_time_by_axis_1e18_per_ohm_m_s": {"a": {"600 K": 3.4e-06, "900 K": 0.00054}, "b": {"600 K": 3.1e-06, "900 K": 0.0005}, "c": {"600 K": 4.5e-06, "900 K": 0.00073}}, "undoped_carriers_of_each_sign_per_cm3": {"600 K": 32000000000000.0, "900 K": 6000000000000000.0}, "fermi_level_below_the_valence_band_top_eV": {"300 K": [-0.06, 0.01, 0.14, null], "600 K": [-0.17, -0.05, 0.12, null], "900 K": [-0.31, -0.13, 0.09, 0.49]}, "conductivity_mass_in_electron_masses": {"300 K": [0.51, 0.51, 0.56, null], "600 K": [0.54, 0.54, 0.59, null], "900 K": [0.59, 0.6, 0.64, 1.1]}, "seebeck_mass_in_electron_masses": {"300 K": [0.52, 0.52, 0.51, null], "600 K": [0.52, 0.52, 0.52, null], "900 K": [0.53, 0.53, 0.53, 0.47]}, "highest_power_factor_over_relaxation_time_1e10_W_per_m_K2_s": {"300 K": 3.0, "600 K": 7.8, "900 K": 13}, "doping_at_that_power_factor_per_cm3": {"300 K": 3e+19, "600 K": 8e+19, "900 K": 1e+20}, "seebeck_coefficient_at_that_power_factor_microvolt_per_K": {"300 K": 140, "600 K": 145, "900 K": 150}, "gap_of_these_bands_eV": 1.4}, "ground_state": {"method": "r²SCAN+rVV10", "program": "dft", "energy_above_hull_meV_per_atom": 0, "magnetic_order": "none"}, "notes_on_the_results": {"notes": ["The bands are r²SCAN's, corrected by a fit to HSE06's own levels at 37 k-points. Near the edges the fit misses a point that is left out of it by about 2 meV, on average.", "The bands have a gap of 1.40 eV, against a gap of 0.94 eV in r²SCAN with spin–orbit coupling.", "Within 0.3 eV of their top, the valence bands have maxima at the zone-boundary point k = (0, 1, 0) (one valley). Here k is in the reciprocal axes of the conventional cell. Valleys with a barrier of under 15 meV between them count as one. Where two bands cross, the interpolation can make the crossing look like a valley.", "The sums count the calculated bands' states within 1.2 eV of the band edges, with BoltzTraP2's limit on the Fermi function's argument (fd._FD_XMAX) set to 60. For the second set, our script finds the mean squared velocity at each energy in bins of 0.005 meV, on up to eight randomly shifted k-meshes.", "BoltzTraP2 interpolated the bands from 311 k-points that symmetry leaves distinct, and misses further points near the edges by about 1 meV. The crystal's lattice planes lie up to 11.0 Å apart, so each k-point near a band edge was put on a line of 12 across the zone, at right angles to those planes. As a check, the sums were repeated with lines of half as many, and with a Fourier series that is smoother from one line to the next, each time with other random shifts. That changes the given tables of Seebeck coefficients and conductivities by 3% or less, with a coefficient's size taken as at least 86 μV/K and at most 500.", "The undoped values hang on the gap, and the coefficient above all on the assumption that electrons and holes have the same relaxation time. At 600 and 900 K they hold only for a perfect crystal, since a real one's defects can outnumber so few carriers. At 300 K so few carriers cross the gap that they aren't given.", "A null Seebeck coefficient at one doping is where the Fermi level would lie over 0.5 eV beyond the gap, which wasn't calculated.", "The remaining notes are on the crystal's structure and ground state.", "At its size, the gap in r²SCAN+rVV10 is typically 20 to 40% too narrow, by our tests, and can be under half the real one."]}, "run_times": {"this_property": ["r²SCAN single point, 2 runs (16 atoms): 16 s (32 k-points) and 35 s (108 k-points) on 4 vCPUs (AMD EPYC).", "r²SCAN single point with band energies (16 atoms, 32 k-points, bands at 54 k-points): 18 s on 16 vCPUs (AMD EPYC).", "r²SCAN single point with band energies (16 atoms, 32 k-points, bands at 8 k-points): 47 s on 4 vCPUs (Intel Xeon).", "r²SCAN+SOC single point with band energies, 9 runs (16 atoms, 32 k-points): from 27 s (bands at 4 k-points) to 2.2 min (bands at 64 k-points) on 16 vCPUs, summing to 11 min.", "Gaussian-process model of a hybrid's correction to the bands, 3 runs: 1 to 2 s each on 4 vCPUs, summing to 4 s.", "HSE06+SOC single point with band energies, 4 runs (16 atoms, 16 k-points, light settings): from 2.9 min (bands at 6 k-points) to 4.6 min (bands at 9 k-points) on 32 vCPUs (AMD EPYC), summing to 15 min.", "BoltzTraP2, band interpolation and Boltzmann transport, 3 runs (16 atoms, 8 bands): from 8 s (311 irreducible k-points) to 11 s (248 irreducible k-points) on 4 vCPUs (AMD EPYC), summing to 29 s.", "BoltzTraP2, band interpolation and search for valleys (16 atoms, 8 bands, 123 irreducible k-points): 2 s on 4 vCPUs (AMD EPYC).", "Together these used 11 vCPU-hours."]}}